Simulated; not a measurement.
{"material": "amorphous Nb₀.₉Ta₀.₁O₂.₅ on GaN", "family": "amorphous insulators on GaN and silicon carbide", "design": {"channel": "GaN", "host": "Nb", "guest": "Ta", "share": 0.1, "nitrogen": 0}, "what": "one periodic stack of amorphous Nb₀.₉Ta₀.₁O₂.₅ and GaN(0001), with two interfaces", "formula": "Ga120Nb27Ta3H18N120O84", "method": "Quenched from the melt with the learned potential PET-MAD, and partly relaxed in r²SCAN with the channel's inner planes held. The barriers use this stack's line-up, HSE06 edges for the channel, and dielectric-dependent PBE0 edges for the vibrating glass. The channel is two mirrored halves, whose backs are capped with hydrogen and face each other across a gap.", "check_against_measurements": {"summary": "Barriers for holes were compared with 18 photoemission values from three groups, mostly of simple oxides on GaN. A change of insulator within one group's values was 0.63 eV off, against 1.03 eV for predicting no change, but among the metal oxides alone it was hardly better than predicting no change. Barriers for electrons failed the same check (1.6 eV off, no better than no change), and oxynitrides, the interface's own dipole and the other properties are unchecked.", "properties": {"barrier for holes": {"bar": "missed, with an error in a change of 0.63 eV, where 0.5 was allowed and predicting no change gives 1.03", "least_change_taken_as_resolved": "0.65 eV"}}, "failed": {"barrier for electrons": "an error in a change of 1.63 eV, against a bar of 0.50 and 1.60 for predicting no change"}}, "known_limit": "Against 12 measured cases on GaN and SiC, ten of this method's conduction edges were within about 0.8 eV, as often high as low. MgO's was about 3 eV too low, and that of an oxide of Al and Ti 1.5 eV too high. So a change in the barrier for electrons between insulators was no better than predicting none.", "caveats": ["By our own rule, a cell is partly crystallised if its cations' strongest Bragg peak is over half a perfect crystal's. Glassy ones have 0.15 to 0.4 of it, and some lie between.", "The hybrid's gaps of these glasses can miss those of real films by about 2 eV either way. Silica's is 9.9 eV against a measured 8.9 (Afanas'ev and Stesmans, 2000), and MgO's barriers on GaN are 2.3 eV for holes and 0.1 for electrons, against a measured 1.2 and 2.8 (Supardan and colleagues, 2019)."], "quench_ps": 13.8, "partly_crystallised": false, "strongest_bragg_peak_of_the_cations": 0.339, "barriers_ev": {"electrons": 0.949, "holes": 1.239}, "r2scan_gap_at_one_k_point_ev": 2.362, "largest_force_left_ev_angstrom": 0.109, "structure_from_learned_potential": {"lattice_angstrom": [[9.567, 5.524, 0.0], [-9.567, 5.524, 0.0], [0.0, 0.0, 52.701]], "sites_fractional": [["Ga", 0.0036, 0.5056, 0.5343], ["Ga", 0.1653, 0.8377, 0.5321], ["Ga", 0.9969, 0.0002, 0.5315], ["Ga", 0.1628, 0.3339, 0.5326], ["Ga", 0.3372, 0.6738, 0.5321], ["Ga", 0.3265, 0.1674, 0.5326], ["Ga", 0.5006, 0.502, 0.5312], ["Ga", 0.6676, 0.8339, 0.5323], ["Ga", 0.4962, 0.0048, 0.5311], ["Ga", 0.6659, 0.3339, 0.5321], ["Ga", 0.8325, 0.669, 0.5325], ["Ga", 0.8286, 0.1638, 0.5323], ["N", 0.1687, 0.6709, 0.5208], ["N", 0.329, 0.003, 0.5192], ["N", 0.1623, 0.168, 0.5196], ["N", 0.332, 0.5029, 0.521], ["N", 0.5035, 0.8399, 0.5202], ["N", 0.4975, 0.3323, 0.5207], ["N", 0.6668, 0.6681, 0.5194], ["N", 0.8317, 0.0003, 0.5195], ["N", 0.6657, 0.1687, 0.5199], ["N", 0.835, 0.5021, 0.5214], ["N", 0.9978, 0.8337, 0.5197], ["N", 0.9954, 0.3354, 0.5214], ["Ga", 0.1668, 0.6673, 0.4835], ["Ga", 0.3323, 0.0003, 0.4828], ["Ga", 0.1662, 0.1666, 0.483], ["Ga", 0.333, 0.5003, 0.4834], ["Ga", 0.501, 0.8344, 0.4831], ["Ga", 0.4994, 0.3325, 0.4833], ["Ga", 0.6674, 0.6674, 0.4829], ["Ga", 0.8331, 0.9998, 0.4829], ["Ga", 0.6668, 0.1668, 0.483], ["Ga", 0.8342, 0.5006, 0.4837], ["Ga", 0.9997, 0.8334, 0.483], ["Ga", 0.9992, 0.3337, 0.4838], ["N", 0.0, 0.5, 0.471], ["N", 0.1667, 0.8333, 0.471], ["N", 0.0, 0.0, 0.471], ["N", 0.1667, 0.3333, 0.471], ["N", 0.3333, 0.6667, 0.471], ["N", 0.3333, 0.1667, 0.471], ["N", 0.5, 0.5, 0.471], ["N", 0.6667, 0.8333, 0.471], ["N", 0.5, 0.0, 0.471], ["N", 0.6667, 0.3333, 0.471], ["N", 0.8333, 0.6667, 0.471], ["N", 0.8333, 0.1667, 0.471], ["Ga", 0.0, 0.5, 0.4338], ["Ga", 0.1667, 0.8333, 0.4338], ["Ga", 0.0, 0.0, 0.4338], ["Ga", 0.1667, 0.3333, 0.4338], ["Ga", 0.3333, 0.6667, 0.4338], ["Ga", 0.3333, 0.1667, 0.4338], ["Ga", 0.5, 0.5, 0.4338], ["Ga", 0.6667, 0.8333, 0.4338], ["Ga", 0.5, 0.0, 0.4338], ["Ga", 0.6667, 0.3333, 0.4338], ["Ga", 0.8333, 0.6667, 0.4338], ["Ga", 0.8333, 0.1667, 0.4338], ["N", 0.1667, 0.6667, 0.4217], ["N", 0.3333, 1.0, 0.4217], ["N", 0.1667, 0.1667, 0.4217], ["N", 0.3333, 0.5, 0.4217], ["N", 0.5, 0.8333, 0.4217], ["N", 0.5, 0.3333, 0.4217], ["N", 0.6667, 0.6667, 0.4217], ["N", 0.8333, 1.0, 0.4217], ["N", 0.6667, 0.1667, 0.4217], ["N", 0.8333, 0.5, 0.4217], ["N", 0.0, 0.8333, 0.4217], ["N", 1.0, 0.3333, 0.4217], ["Ga", 0.1667, 0.6667, 0.3845], ["Ga", 0.3333, 1.0, 0.3845], ["Ga", 0.1667, 0.1667, 0.3845], ["Ga", 0.3333, 0.5, 0.3845], ["Ga", 0.5, 0.8333, 0.3845], ["Ga", 0.5, 0.3333, 0.3845], ["Ga", 0.6667, 0.6667, 0.3845], ["Ga", 0.8333, 1.0, 0.3845], ["Ga", 0.6667, 0.1667, 0.3845], ["Ga", 0.8333, 0.5, 0.3845], ["Ga", 0.0, 0.8333, 0.3845], ["Ga", 1.0, 0.3333, 0.3845], ["N", 0.0, 0.5, 0.3724], ["N", 0.1667, 0.8333, 0.3724], ["N", 0.0, 0.0, 0.3724], ["N", 0.1667, 0.3333, 0.3724], ["N", 0.3333, 0.6667, 0.3724], ["N", 0.3333, 0.1667, 0.3724], ["N", 0.5, 0.5, 0.3724], ["N", 0.6667, 0.8333, 0.3724], ["N", 0.5, 0.0, 0.3724], ["N", 0.6667, 0.3333, 0.3724], ["N", 0.8333, 0.6667, 0.3724], ["N", 0.8333, 0.1667, 0.3724], ["Ga", 0.0, 0.5, 0.3353], ["Ga", 0.1667, 0.8333, 0.3353], ["Ga", 0.0, 0.0, 0.3353], ["Ga", 0.1667, 0.3333, 0.3353], ["Ga", 0.3333, 0.6667, 0.3353], ["Ga", 0.3333, 0.1667, 0.3353], ["Ga", 0.5, 0.5, 0.3353], ["Ga", 0.6667, 0.8333, 0.3353], ["Ga", 0.5, 0.0, 0.3353], ["Ga", 0.6667, 0.3333, 0.3353], ["Ga", 0.8333, 0.6667, 0.3353], ["Ga", 0.8333, 0.1667, 0.3353], ["N", 0.1667, 0.6667, 0.3231], ["N", 0.3333, 1.0, 0.3231], ["N", 0.1667, 0.1667, 0.3231], ["N", 0.3333, 0.5, 0.3231], ["N", 0.5, 0.8333, 0.3231], ["N", 0.5, 0.3333, 0.3231], ["N", 0.6667, 0.6667, 0.3231], ["N", 0.8333, 1.0, 0.3231], ["N", 0.6667, 0.1667, 0.3231], ["N", 0.8333, 0.5, 0.3231], ["N", 0.0, 0.8333, 0.3231], ["N", 1.0, 0.3333, 0.3231], ["H", 0.3333, 1.0, 0.3038], ["H", 0.1667, 0.1667, 0.3038], ["H", 0.3333, 0.5, 0.3038], ["H", 0.5, 0.8333, 0.3038], ["H", 0.6667, 0.6667, 0.3038], ["H", 0.6667, 0.1667, 0.3038], ["H", 0.8333, 0.5, 0.3038], ["H", 0.0, 0.8333, 0.3038], ["H", 1.0, 0.3333, 0.3038], ["Ga", 0.9927, 0.4963, 0.9985], ["Ga", 0.1636, 0.836, 0.0002], ["Ga", 0.9936, 0.9956, 0.0008], ["Ga", 0.1642, 0.3388, 0.0005], ["Ga", 0.3336, 0.6718, 0.0006], ["Ga", 0.3304, 0.1648, 0.0002], ["Ga", 0.4954, 0.5024, 0.0], ["Ga", 0.6628, 0.8358, 0.9989], ["Ga", 0.4995, 0.9991, 0.0025], ["Ga", 0.6627, 0.3302, 0.9991], ["Ga", 0.8292, 0.6662, 0.0008], ["Ga", 0.832, 0.1662, 0.0021], ["N", 0.161, 0.6653, 0.0107], ["N", 0.3307, 0.9995, 0.0129], ["N", 0.163, 0.1677, 0.0107], ["N", 0.331, 0.5031, 0.0131], ["N", 0.4991, 0.8333, 0.0135], ["N", 0.4972, 0.335, 0.0113], ["N", 0.6629, 0.6684, 0.0114], ["N", 0.8293, 0.9976, 0.0132], ["N", 0.6663, 0.1682, 0.013], ["N", 0.8274, 0.4974, 0.0116], ["N", 0.9962, 0.8318, 0.0133], ["N", 0.9976, 0.3356, 0.0127], ["Ga", 0.1657, 0.6662, 0.0486], ["Ga", 0.3326, 0.9996, 0.0496], ["Ga", 0.1662, 0.1669, 0.0488], ["Ga", 0.3334, 0.5007, 0.0495], ["Ga", 0.5005, 0.8329, 0.0498], ["Ga", 0.5002, 0.334, 0.0488], ["Ga", 0.6662, 0.6674, 0.0488], ["Ga", 0.8324, 0.9989, 0.0496], ["Ga", 0.667, 0.1674, 0.0497], ["Ga", 0.8327, 0.4994, 0.0488], ["Ga", 0.9996, 0.8331, 0.0496], ["Ga", 0.0001, 0.3343, 0.0494], ["N", 0.0, 0.5, 0.0614], ["N", 0.1667, 0.8333, 0.0614], ["N", 0.0, 0.0, 0.0614], ["N", 0.1667, 0.3333, 0.0614], ["N", 0.3333, 0.6667, 0.0614], ["N", 0.3333, 0.1667, 0.0614], ["N", 0.5, 0.5, 0.0614], ["N", 0.6667, 0.8333, 0.0614], ["N", 0.5, 0.0, 0.0614], ["N", 0.6667, 0.3333, 0.0614], ["N", 0.8333, 0.6667, 0.0614], ["N", 0.8333, 0.1667, 0.0614], ["Ga", 0.0, 0.5, 0.0986], ["Ga", 0.1667, 0.8333, 0.0986], ["Ga", 0.0, 0.0, 0.0986], ["Ga", 0.1667, 0.3333, 0.0986], ["Ga", 0.3333, 0.6667, 0.0986], ["Ga", 0.3333, 0.1667, 0.0986], ["Ga", 0.5, 0.5, 0.0986], ["Ga", 0.6667, 0.8333, 0.0986], ["Ga", 0.5, 0.0, 0.0986], ["Ga", 0.6667, 0.3333, 0.0986], ["Ga", 0.8333, 0.6667, 0.0986], ["Ga", 0.8333, 0.1667, 0.0986], ["N", 0.1667, 0.6667, 0.1107], ["N", 0.3333, 1.0, 0.1107], ["N", 0.1667, 0.1667, 0.1107], ["N", 0.3333, 0.5, 0.1107], ["N", 0.5, 0.8333, 0.1107], ["N", 0.5, 0.3333, 0.1107], ["N", 0.6667, 0.6667, 0.1107], ["N", 0.8333, 1.0, 0.1107], ["N", 0.6667, 0.1667, 0.1107], ["N", 0.8333, 0.5, 0.1107], ["N", 0.0, 0.8333, 0.1107], ["N", 1.0, 0.3333, 0.1107], ["Ga", 0.1667, 0.6667, 0.1478], ["Ga", 0.3333, 1.0, 0.1478], ["Ga", 0.1667, 0.1667, 0.1478], ["Ga", 0.3333, 0.5, 0.1478], ["Ga", 0.5, 0.8333, 0.1478], ["Ga", 0.5, 0.3333, 0.1478], ["Ga", 0.6667, 0.6667, 0.1478], ["Ga", 0.8333, 1.0, 0.1478], ["Ga", 0.6667, 0.1667, 0.1478], ["Ga", 0.8333, 0.5, 0.1478], ["Ga", 0.0, 0.8333, 0.1478], ["Ga", 1.0, 0.3333, 0.1478], ["N", 0.0, 0.5, 0.16], ["N", 0.1667, 0.8333, 0.16], ["N", 0.0, 0.0, 0.16], ["N", 0.1667, 0.3333, 0.16], ["N", 0.3333, 0.6667, 0.16], ["N", 0.3333, 0.1667, 0.16], ["N", 0.5, 0.5, 0.16], ["N", 0.6667, 0.8333, 0.16], ["N", 0.5, 0.0, 0.16], ["N", 0.6667, 0.3333, 0.16], ["N", 0.8333, 0.6667, 0.16], ["N", 0.8333, 0.1667, 0.16], ["Ga", 0.0, 0.5, 0.1971], ["Ga", 0.1667, 0.8333, 0.1971], ["Ga", 0.0, 0.0, 0.1971], ["Ga", 0.1667, 0.3333, 0.1971], ["Ga", 0.3333, 0.6667, 0.1971], ["Ga", 0.3333, 0.1667, 0.1971], ["Ga", 0.5, 0.5, 0.1971], ["Ga", 0.6667, 0.8333, 0.1971], ["Ga", 0.5, 0.0, 0.1971], ["Ga", 0.6667, 0.3333, 0.1971], ["Ga", 0.8333, 0.6667, 0.1971], ["Ga", 0.8333, 0.1667, 0.1971], ["N", 0.1667, 0.6667, 0.2093], ["N", 0.3333, 1.0, 0.2093], ["N", 0.1667, 0.1667, 0.2093], ["N", 0.3333, 0.5, 0.2093], ["N", 0.5, 0.8333, 0.2093], ["N", 0.5, 0.3333, 0.2093], ["N", 0.6667, 0.6667, 0.2093], ["N", 0.8333, 1.0, 0.2093], ["N", 0.6667, 0.1667, 0.2093], ["N", 0.8333, 0.5, 0.2093], ["N", 0.0, 0.8333, 0.2093], ["N", 1.0, 0.3333, 0.2093], ["H", 0.3333, 1.0, 0.2286], ["H", 0.1667, 0.1667, 0.2286], ["H", 0.3333, 0.5, 0.2286], ["H", 0.5, 0.8333, 0.2286], ["H", 0.6667, 0.6667, 0.2286], ["H", 0.6667, 0.1667, 0.2286], ["H", 0.8333, 0.5, 0.2286], ["H", 0.0, 0.8333, 0.2286], ["H", 1.0, 0.3333, 0.2286], ["O", 0.4824, 0.2539, 0.9175], ["O", 0.6344, 0.2862, 0.9646], ["Nb", 0.5425, 0.1434, 0.7361], ["O", 0.9538, 0.4668, 0.964], ["O", 0.3782, 0.7204, 0.5663], ["Nb", 0.0451, 0.7392, 0.8478], ["O", 0.1815, 0.397, 0.9668], ["Nb", 0.9973, 0.8461, 0.5893], ["O", 0.2917, 0.158, 0.5675], ["O", 0.3429, 0.1468, 0.9654], ["O", 0.5208, 0.6609, 0.6083], ["O", 0.4599, 0.0292, 0.5646], ["O", 0.1518, 0.3169, 0.5669], ["O", 0.8673, 0.4178, 0.6079], ["Nb", 0.7946, 0.9898, 0.5903], ["O", 0.8911, 0.6686, 0.8693], ["O", 0.2599, 0.3061, 0.6148], ["O", 0.6754, 0.3252, 0.5672], ["O", 0.0219, 0.8462, 0.8216], ["O", 0.5018, 0.9966, 0.9679], ["Nb", 0.4707, 0.1734, 0.7893], ["O", 0.2805, 0.0726, 0.8008], ["Nb", 0.9583, 0.4647, 0.9289], ["O", 0.8873, 0.3137, 0.8698], ["O", 0.9697, 0.5604, 0.8356], ["O", 0.1551, 0.8635, 0.5668], ["Nb", 0.8596, 0.0332, 0.9455], ["O", 0.5069, 0.134, 0.8275], ["Nb", 0.7405, 0.3064, 0.695], ["Nb", 0.4885, 0.3097, 0.8408], ["O", 0.113, 0.4056, 0.8273], ["Ta", 0.8526, 0.472, 0.8673], ["O", 0.5099, 0.8812, 0.83], ["O", 0.951, 0.3837, 0.6938], ["O", 0.1521, 0.0054, 0.6053], ["Nb", 0.0063, 0.5507, 0.6769], ["O", 0.4132, 0.9804, 0.7188], ["O", 0.9611, 0.1173, 0.606], ["O", 0.6781, 0.3858, 0.8526], ["O", 0.5838, 0.115, 0.7706], ["O", 0.3629, 0.6997, 0.9656], ["Nb", 0.7922, 0.1502, 0.8896], ["Nb", 0.515, 0.874, 0.9403], ["O", 0.378, 0.391, 0.8293], ["O", 0.9955, 0.1417, 0.9234], ["O", 0.3404, 0.4142, 0.9198], ["Ta", 0.4124, 0.7504, 0.5998], ["O", 0.068, 0.9453, 0.8666], ["Nb", 0.4834, 0.1531, 0.9461], ["Nb", 0.6658, 0.3253, 0.6015], ["O", 0.4126, 0.6998, 0.9209], ["O", 0.009, 0.6659, 0.928], ["Nb", 0.1565, 0.1964, 0.5914], ["O", 0.4075, 0.7211, 0.7051], ["Nb", 0.2072, 0.3539, 0.8451], ["O", 0.1576, 0.7238, 0.6901], ["O", 0.6829, 0.1845, 0.6196], ["O", 0.2406, 0.6069, 0.611], ["O", 0.4263, 0.1988, 0.7556], ["Nb", 0.6553, 0.6375, 0.5902], ["Nb", 0.3411, 0.0296, 0.5889], ["Nb", 0.3457, 0.284, 0.8986], ["O", 0.4742, 0.391, 0.874], ["Nb", 0.6301, 0.039, 0.6439], ["O", 0.1676, 0.2395, 0.8795], ["O", 0.4571, 0.9048, 0.6624], ["O", 0.1048, 0.6337, 0.8773], ["O", 0.6214, 0.927, 0.6107], ["O", 0.3306, 0.1498, 0.8549], ["O", 0.7171, 0.1752, 0.7215], ["O", 0.3613, 0.8913, 0.6086], ["O", 0.3848, 0.8184, 0.8781], ["O", 0.8612, 0.1583, 0.968], ["Nb", 0.4575, 0.9657, 0.85], ["O", 0.2124, 0.0928, 0.9102], ["O", 0.249, 0.8848, 0.8441], ["O", 0.539, 0.5233, 0.5654], ["O", 0.4672, 0.518, 0.9655], ["O", 0.4639, 0.1917, 0.6065], ["O", 0.6472, 0.193, 0.669], ["O", 0.6814, 0.8202, 0.5675], ["O", 0.7905, 0.1081, 0.5662], ["O", 0.9764, 0.9862, 0.5669], ["O", 0.597, 0.3084, 0.715], ["O", 0.8292, 0.4643, 0.9025], ["O", 0.8802, 0.0535, 0.879], ["O", 0.6665, 0.4966, 0.6095], ["Nb", 0.3594, 0.8337, 0.6934], ["Nb", 0.0463, 0.5616, 0.6039], ["O", 0.0456, 0.539, 0.6446], ["O", 0.8336, 0.6736, 0.9658], ["O", 0.958, 0.9614, 0.9661], ["O", 0.1405, 0.8569, 0.9663], ["O", 0.77, 0.0362, 0.6567], ["Nb", 0.169, 0.0285, 0.8308], ["Nb", 0.3282, 0.524, 0.9472], ["Nb", 0.0385, 0.0348, 0.8936], ["O", 0.0437, 0.54, 0.5689], ["O", 0.8281, 0.824, 0.6055], ["O", 0.548, 0.347, 0.8035], ["O", 0.8412, 0.6853, 0.5678], ["O", 0.8429, 0.2654, 0.9202], ["O", 0.2881, 0.5191, 0.8697], ["Nb", 0.2656, 0.6417, 0.8894], ["O", 0.6956, 0.9801, 0.922], ["O", 0.6602, 0.867, 0.9641], ["O", 0.1083, 0.1532, 0.8308], ["Ta", 0.9823, 0.7942, 0.9458], ["O", 0.4578, 0.9881, 0.9245], ["O", 0.1452, 0.514, 0.921], ["O", 0.934, 0.8838, 0.9186], ["O", 0.6182, 0.0794, 0.8745], ["O", 0.821, 0.5058, 0.681], ["O", 0.0231, 0.7141, 0.6096]]}, "structure_after_r2scan": {"lattice_angstrom": [[9.567, 5.524, 0.0], [-9.567, 5.524, 0.0], [0.0, 0.0, 52.701]], "sites_fractional": [["Ga", 0.0059, 0.5036, 0.5347], ["Ga", 0.167, 0.8355, 0.5317], ["Ga", 0.9985, 0.9978, 0.5315], ["Ga", 0.1651, 0.3316, 0.5327], ["Ga", 0.3388, 0.6716, 0.5322], ["Ga", 0.3285, 0.1648, 0.5324], ["Ga", 0.503, 0.5003, 0.5314], ["Ga", 0.6696, 0.8315, 0.5324], ["Ga", 0.498, 0.0021, 0.5309], ["Ga", 0.6681, 0.3314, 0.5327], ["Ga", 0.8344, 0.6671, 0.5323], ["Ga", 0.8304, 0.1614, 0.5323], ["N", 0.1704, 0.6688, 0.5208], ["N", 0.3308, 0.001, 0.5191], ["N", 0.1641, 0.1659, 0.5196], ["N", 0.3343, 0.5011, 0.5211], ["N", 0.5053, 0.8376, 0.5201], ["N", 0.5, 0.3306, 0.5208], ["N", 0.6688, 0.6663, 0.5193], ["N", 0.8334, 0.9982, 0.5195], ["N", 0.6676, 0.1667, 0.52], ["N", 0.8368, 0.4999, 0.5216], ["N", 0.9995, 0.832, 0.5195], ["N", 0.9976, 0.3335, 0.5216], ["Ga", 0.167, 0.667, 0.4835], ["Ga", 0.3326, 0.0002, 0.4827], ["Ga", 0.1663, 0.1664, 0.4831], ["Ga", 0.3333, 0.5001, 0.4835], ["Ga", 0.5013, 0.8342, 0.4831], ["Ga", 0.4999, 0.3324, 0.4835], ["Ga", 0.6675, 0.6672, 0.4829], ["Ga", 0.8333, 0.9996, 0.483], ["Ga", 0.6671, 0.1668, 0.4831], ["Ga", 0.8343, 0.5002, 0.4839], ["Ga", 0.9998, 0.8333, 0.483], ["Ga", 0.9994, 0.3336, 0.4839], ["N", 0.0, 0.5, 0.471], ["N", 0.1667, 0.8333, 0.471], ["N", 0.0, 0.0, 0.471], ["N", 0.1667, 0.3333, 0.471], ["N", 0.3333, 0.6667, 0.471], ["N", 0.3333, 0.1667, 0.471], ["N", 0.5, 0.5, 0.471], ["N", 0.6667, 0.8333, 0.471], ["N", 0.5, 0.0, 0.471], ["N", 0.6667, 0.3333, 0.471], ["N", 0.8333, 0.6667, 0.471], ["N", 0.8333, 0.1667, 0.471], ["Ga", 0.0, 0.5, 0.4338], ["Ga", 0.1667, 0.8333, 0.4338], ["Ga", 0.0, 0.0, 0.4338], ["Ga", 0.1667, 0.3333, 0.4338], ["Ga", 0.3333, 0.6667, 0.4338], ["Ga", 0.3333, 0.1667, 0.4338], ["Ga", 0.5, 0.5, 0.4338], ["Ga", 0.6667, 0.8333, 0.4338], ["Ga", 0.5, 0.0, 0.4338], ["Ga", 0.6667, 0.3333, 0.4338], ["Ga", 0.8333, 0.6667, 0.4338], ["Ga", 0.8333, 0.1667, 0.4338], ["N", 0.1667, 0.6667, 0.4217], ["N", 0.3333, 1.0, 0.4217], ["N", 0.1667, 0.1667, 0.4217], ["N", 0.3333, 0.5, 0.4217], ["N", 0.5, 0.8333, 0.4217], ["N", 0.5, 0.3333, 0.4217], ["N", 0.6667, 0.6667, 0.4217], ["N", 0.8333, 1.0, 0.4217], ["N", 0.6667, 0.1667, 0.4217], ["N", 0.8333, 0.5, 0.4217], ["N", 0.0, 0.8333, 0.4217], ["N", 1.0, 0.3333, 0.4217], ["Ga", 0.1667, 0.6667, 0.3845], ["Ga", 0.3333, 1.0, 0.3845], ["Ga", 0.1667, 0.1667, 0.3845], ["Ga", 0.3333, 0.5, 0.3845], ["Ga", 0.5, 0.8333, 0.3845], ["Ga", 0.5, 0.3333, 0.3845], ["Ga", 0.6667, 0.6667, 0.3845], ["Ga", 0.8333, 1.0, 0.3845], ["Ga", 0.6667, 0.1667, 0.3845], ["Ga", 0.8333, 0.5, 0.3845], ["Ga", 0.0, 0.8333, 0.3845], ["Ga", 1.0, 0.3333, 0.3845], ["N", 0.0, 0.5, 0.3724], ["N", 0.1667, 0.8333, 0.3724], ["N", 0.0, 0.0, 0.3724], ["N", 0.1667, 0.3333, 0.3724], ["N", 0.3333, 0.6667, 0.3724], ["N", 0.3333, 0.1667, 0.3724], ["N", 0.5, 0.5, 0.3724], ["N", 0.6667, 0.8333, 0.3724], ["N", 0.5, 0.0, 0.3724], ["N", 0.6667, 0.3333, 0.3724], ["N", 0.8333, 0.6667, 0.3724], ["N", 0.8333, 0.1667, 0.3724], ["Ga", 0.0, 0.5, 0.3353], ["Ga", 0.1667, 0.8333, 0.3353], ["Ga", 0.0, 0.0, 0.3353], ["Ga", 0.1667, 0.3333, 0.3353], ["Ga", 0.3333, 0.6667, 0.3353], ["Ga", 0.3333, 0.1667, 0.3353], ["Ga", 0.5, 0.5, 0.3353], ["Ga", 0.6667, 0.8333, 0.3353], ["Ga", 0.5, 0.0, 0.3353], ["Ga", 0.6667, 0.3333, 0.3353], ["Ga", 0.8333, 0.6667, 0.3353], ["Ga", 0.8333, 0.1667, 0.3353], ["N", 0.1667, 0.6667, 0.3231], ["N", 0.3333, 1.0, 0.3231], ["N", 0.1667, 0.1667, 0.3231], ["N", 0.3333, 0.5, 0.3231], ["N", 0.5, 0.8333, 0.3231], ["N", 0.5, 0.3333, 0.3231], ["N", 0.6667, 0.6667, 0.3231], ["N", 0.8333, 1.0, 0.3231], ["N", 0.6667, 0.1667, 0.3231], ["N", 0.8333, 0.5, 0.3231], ["N", 0.0, 0.8333, 0.3231], ["N", 1.0, 0.3333, 0.3231], ["H", 0.3333, 1.0, 0.3038], ["H", 0.1667, 0.1667, 0.3038], ["H", 0.3333, 0.5, 0.3038], ["H", 0.5, 0.8333, 0.3038], ["H", 0.6667, 0.6667, 0.3038], ["H", 0.6667, 0.1667, 0.3038], ["H", 0.8333, 0.5, 0.3038], ["H", 0.0, 0.8333, 0.3038], ["H", 1.0, 0.3333, 0.3038], ["Ga", 0.9958, 0.4955, 0.9987], ["Ga", 0.1668, 0.8359, 0.0002], ["Ga", 0.9963, 0.9944, 0.0001], ["Ga", 0.1673, 0.3376, 0.0003], ["Ga", 0.3363, 0.6706, 0.0002], ["Ga", 0.3336, 0.1644, 0.9998], ["Ga", 0.4991, 0.5016, 0.0002], ["Ga", 0.6661, 0.8355, 0.9992], ["Ga", 0.5025, 0.9985, 0.0024], ["Ga", 0.6654, 0.3291, 0.9988], ["Ga", 0.8326, 0.6655, 0.0002], ["Ga", 0.8358, 0.1664, 0.0021], ["N", 0.1644, 0.6651, 0.0106], ["N", 0.3343, 0.9996, 0.0128], ["N", 0.1656, 0.1662, 0.0105], ["N", 0.334, 0.5027, 0.0129], ["N", 0.5015, 0.8324, 0.0133], ["N", 0.5001, 0.3339, 0.0113], ["N", 0.6668, 0.6684, 0.0114], ["N", 0.833, 0.9974, 0.013], ["N", 0.6694, 0.1675, 0.0128], ["N", 0.8301, 0.4967, 0.0114], ["N", 0.9988, 0.8315, 0.013], ["N", 0.0014, 0.3351, 0.0127], ["Ga", 0.1662, 0.6662, 0.0485], ["Ga", 0.3331, 0.9998, 0.0495], ["Ga", 0.1664, 0.1666, 0.0487], ["Ga", 0.3336, 0.5007, 0.0494], ["Ga", 0.5005, 0.8328, 0.0497], ["Ga", 0.5004, 0.3336, 0.0488], ["Ga", 0.6669, 0.6675, 0.0488], ["Ga", 0.833, 0.999, 0.0495], ["Ga", 0.6673, 0.1674, 0.0496], ["Ga", 0.8328, 0.4993, 0.0487], ["Ga", 0.9997, 0.8331, 0.0495], ["Ga", 0.0006, 0.3342, 0.0494], ["N", 0.0, 0.5, 0.0614], ["N", 0.1667, 0.8333, 0.0614], ["N", 0.0, 0.0, 0.0614], ["N", 0.1667, 0.3333, 0.0614], ["N", 0.3333, 0.6667, 0.0614], ["N", 0.3333, 0.1667, 0.0614], ["N", 0.5, 0.5, 0.0614], ["N", 0.6667, 0.8333, 0.0614], ["N", 0.5, 0.0, 0.0614], ["N", 0.6667, 0.3333, 0.0614], ["N", 0.8333, 0.6667, 0.0614], ["N", 0.8333, 0.1667, 0.0614], ["Ga", 0.0, 0.5, 0.0986], ["Ga", 0.1667, 0.8333, 0.0986], ["Ga", 0.0, 0.0, 0.0986], ["Ga", 0.1667, 0.3333, 0.0986], ["Ga", 0.3333, 0.6667, 0.0986], ["Ga", 0.3333, 0.1667, 0.0986], ["Ga", 0.5, 0.5, 0.0986], ["Ga", 0.6667, 0.8333, 0.0986], ["Ga", 0.5, 0.0, 0.0986], ["Ga", 0.6667, 0.3333, 0.0986], ["Ga", 0.8333, 0.6667, 0.0986], ["Ga", 0.8333, 0.1667, 0.0986], ["N", 0.1667, 0.6667, 0.1107], ["N", 0.3333, 1.0, 0.1107], ["N", 0.1667, 0.1667, 0.1107], ["N", 0.3333, 0.5, 0.1107], ["N", 0.5, 0.8333, 0.1107], ["N", 0.5, 0.3333, 0.1107], ["N", 0.6667, 0.6667, 0.1107], ["N", 0.8333, 1.0, 0.1107], ["N", 0.6667, 0.1667, 0.1107], ["N", 0.8333, 0.5, 0.1107], ["N", 0.0, 0.8333, 0.1107], ["N", 1.0, 0.3333, 0.1107], ["Ga", 0.1667, 0.6667, 0.1478], ["Ga", 0.3333, 1.0, 0.1478], ["Ga", 0.1667, 0.1667, 0.1478], ["Ga", 0.3333, 0.5, 0.1478], ["Ga", 0.5, 0.8333, 0.1478], ["Ga", 0.5, 0.3333, 0.1478], ["Ga", 0.6667, 0.6667, 0.1478], ["Ga", 0.8333, 1.0, 0.1478], ["Ga", 0.6667, 0.1667, 0.1478], ["Ga", 0.8333, 0.5, 0.1478], ["Ga", 0.0, 0.8333, 0.1478], ["Ga", 1.0, 0.3333, 0.1478], ["N", 0.0, 0.5, 0.16], ["N", 0.1667, 0.8333, 0.16], ["N", 0.0, 0.0, 0.16], ["N", 0.1667, 0.3333, 0.16], ["N", 0.3333, 0.6667, 0.16], ["N", 0.3333, 0.1667, 0.16], ["N", 0.5, 0.5, 0.16], ["N", 0.6667, 0.8333, 0.16], ["N", 0.5, 0.0, 0.16], ["N", 0.6667, 0.3333, 0.16], ["N", 0.8333, 0.6667, 0.16], ["N", 0.8333, 0.1667, 0.16], ["Ga", 0.0, 0.5, 0.1971], ["Ga", 0.1667, 0.8333, 0.1971], ["Ga", 0.0, 0.0, 0.1971], ["Ga", 0.1667, 0.3333, 0.1971], ["Ga", 0.3333, 0.6667, 0.1971], ["Ga", 0.3333, 0.1667, 0.1971], ["Ga", 0.5, 0.5, 0.1971], ["Ga", 0.6667, 0.8333, 0.1971], ["Ga", 0.5, 0.0, 0.1971], ["Ga", 0.6667, 0.3333, 0.1971], ["Ga", 0.8333, 0.6667, 0.1971], ["Ga", 0.8333, 0.1667, 0.1971], ["N", 0.1667, 0.6667, 0.2093], ["N", 0.3333, 1.0, 0.2093], ["N", 0.1667, 0.1667, 0.2093], ["N", 0.3333, 0.5, 0.2093], ["N", 0.5, 0.8333, 0.2093], ["N", 0.5, 0.3333, 0.2093], ["N", 0.6667, 0.6667, 0.2093], ["N", 0.8333, 1.0, 0.2093], ["N", 0.6667, 0.1667, 0.2093], ["N", 0.8333, 0.5, 0.2093], ["N", 0.0, 0.8333, 0.2093], ["N", 1.0, 0.3333, 0.2093], ["H", 0.3333, 1.0, 0.2286], ["H", 0.1667, 0.1667, 0.2286], ["H", 0.3333, 0.5, 0.2286], ["H", 0.5, 0.8333, 0.2286], ["H", 0.6667, 0.6667, 0.2286], ["H", 0.6667, 0.1667, 0.2286], ["H", 0.8333, 0.5, 0.2286], ["H", 0.0, 0.8333, 0.2286], ["H", 1.0, 0.3333, 0.2286], ["O", 0.4915, 0.2364, 0.9165], ["O", 0.638, 0.2821, 0.9645], ["Nb", 0.5959, 0.1119, 0.7392], ["O", 0.963, 0.4588, 0.9644], ["O", 0.3863, 0.7185, 0.5661], ["Nb", 0.0738, 0.7271, 0.8482], ["O", 0.1892, 0.3862, 0.9662], ["Nb", 0.0043, 0.839, 0.5892], ["O", 0.2964, 0.1517, 0.5671], ["O", 0.3489, 0.1469, 0.965], ["O", 0.5297, 0.657, 0.6082], ["O", 0.463, 0.0224, 0.5643], ["O", 0.1618, 0.315, 0.5668], ["O", 0.8764, 0.4004, 0.6071], ["Nb", 0.8053, 0.9861, 0.5898], ["O", 0.9131, 0.6561, 0.8682], ["O", 0.2726, 0.3042, 0.6143], ["O", 0.6816, 0.3189, 0.5676], ["O", 0.0546, 0.8278, 0.8205], ["O", 0.5095, 0.9943, 0.9677], ["Nb", 0.5101, 0.1545, 0.7906], ["O", 0.3157, 0.0575, 0.8007], ["Nb", 0.9753, 0.455, 0.9295], ["O", 0.9125, 0.3043, 0.8712], ["O", 0.9988, 0.5457, 0.8367], ["O", 0.157, 0.8562, 0.5664], ["Nb", 0.8592, 0.0294, 0.9461], ["O", 0.5369, 0.1222, 0.8287], ["Nb", 0.8075, 0.2658, 0.6999], ["Nb", 0.5113, 0.2954, 0.8404], ["O", 0.1393, 0.387, 0.8249], ["Ta", 0.8746, 0.4609, 0.8674], ["O", 0.5403, 0.874, 0.8293], ["O", 0.0049, 0.3277, 0.6885], ["O", 0.1586, 0.9996, 0.605], ["Nb", 0.0615, 0.5109, 0.6787], ["O", 0.4758, 0.9483, 0.7205], ["O", 0.973, 0.116, 0.605], ["O", 0.6982, 0.3737, 0.8534], ["O", 0.6373, 0.1033, 0.7746], ["O", 0.3672, 0.6924, 0.9651], ["Nb", 0.8223, 0.1382, 0.8905], ["Nb", 0.5167, 0.864, 0.9402], ["O", 0.4042, 0.3764, 0.8274], ["O", 0.9804, 0.1169, 0.9196], ["O", 0.3529, 0.4057, 0.9196], ["Ta", 0.422, 0.7484, 0.5996], ["O", 0.0923, 0.9301, 0.8655], ["Nb", 0.4876, 0.145, 0.9466], ["Nb", 0.6758, 0.3205, 0.6021], ["O", 0.427, 0.6881, 0.9209], ["O", 0.0277, 0.6587, 0.9292], ["Nb", 0.1667, 0.1939, 0.5913], ["O", 0.508, 0.7134, 0.7039], ["Nb", 0.2317, 0.3361, 0.8433], ["O", 0.2299, 0.6643, 0.6923], ["O", 0.6788, 0.18, 0.6234], ["O", 0.2504, 0.6027, 0.6104], ["O", 0.4637, 0.1555, 0.7557], ["Nb", 0.6631, 0.633, 0.5903], ["Nb", 0.3476, 0.0248, 0.5891], ["Nb", 0.3574, 0.274, 0.8984], ["O", 0.4852, 0.3762, 0.8733], ["Nb", 0.6574, 0.0291, 0.6442], ["O", 0.1833, 0.2236, 0.878], ["O", 0.497, 0.8783, 0.6624], ["O", 0.1321, 0.6306, 0.8782], ["O", 0.6282, 0.9249, 0.6089], ["O", 0.3535, 0.1366, 0.854], ["O", 0.7774, 0.1367, 0.7257], ["O", 0.3661, 0.886, 0.6085], ["O", 0.4148, 0.7975, 0.8767], ["O", 0.8671, 0.1592, 0.968], ["Nb", 0.4882, 0.9517, 0.8508], ["O", 0.2209, 0.0852, 0.9105], ["O", 0.2784, 0.8741, 0.8446], ["O", 0.5468, 0.5205, 0.5653], ["O", 0.4781, 0.5143, 0.9656], ["O", 0.4713, 0.1883, 0.6054], ["O", 0.6962, 0.1622, 0.6742], ["O", 0.6885, 0.8164, 0.5672], ["O", 0.7992, 0.1056, 0.5662], ["O", 0.9804, 0.9794, 0.5667], ["O", 0.663, 0.2774, 0.72], ["O", 0.8536, 0.4595, 0.9025], ["O", 0.8989, 0.0375, 0.8755], ["O", 0.6785, 0.4926, 0.6093], ["Nb", 0.4265, 0.8022, 0.6951], ["Nb", 0.0536, 0.5523, 0.6044], ["O", 0.0551, 0.5257, 0.6448], ["O", 0.8433, 0.6692, 0.9653], ["O", 0.9616, 0.9593, 0.9651], ["O", 0.1513, 0.8587, 0.9661], ["O", 0.8073, 0.0237, 0.6489], ["Nb", 0.1978, 0.0126, 0.8295], ["Nb", 0.3375, 0.514, 0.9469], ["Nb", 0.0506, 0.0161, 0.8917], ["O", 0.0514, 0.537, 0.5692], ["O", 0.8342, 0.8185, 0.6052], ["O", 0.5792, 0.3303, 0.8031], ["O", 0.8461, 0.6807, 0.5676], ["O", 0.862, 0.2593, 0.9212], ["O", 0.299, 0.4984, 0.8687], ["Nb", 0.2878, 0.6254, 0.889], ["O", 0.6983, 0.9708, 0.9219], ["O", 0.6681, 0.866, 0.9643], ["O", 0.1351, 0.1363, 0.8289], ["Ta", 0.9942, 0.7854, 0.9452], ["O", 0.4519, 0.9687, 0.9244], ["O", 0.162, 0.5031, 0.921], ["O", 0.9532, 0.8674, 0.9163], ["O", 0.6486, 0.0668, 0.875], ["O", 0.8942, 0.4773, 0.6927], ["O", 0.0239, 0.7021, 0.609]]}, "definitions": "The barrier for holes is the channel's valence edge less the insulator's, and that for electrons is the insulator's conduction edge less the channel's. By our own rule, the glass's valence edge passes over one filled level for every 20 anions, which in oxides usually puts it 0.2 to 0.7 eV under the highest, and with nitrogen can put it further. Its conduction edge passes over up to as many empty levels that are spread over fewer than ten atoms.", "run_times": ["r²SCAN and HSE06 on the channel's crystal (4 atoms): 11 s on 16 vCPUs (Intel Xeon).", "melt, quench and vibrations of the glass with PET-MAD, 6 runs (98 atoms): 1,240 to 1,916 s each on 4 vCPUs (AMD EPYC, Intel Xeon).", "r²SCAN relaxation of the glass in the DFT code, 6 runs (98 atoms): 309 to 720 s each on 16 vCPUs (AMD EPYC, Intel Xeon).", "levels of the glass in the DFT code, once with HSE06 and twice with dielectric-dependent PBE0, 6 runs (98 atoms): 319 to 548 s each on 16 vCPUs (AMD EPYC, Intel Xeon).", "melt and quench of the insulator on the channel with PET-MAD, 10 runs (282 atoms): 625 to 2,022 s each on 16 vCPUs (AMD EPYC, Intel Xeon).", "r²SCAN relaxation of the stack in the DFT code, 10 runs (372 atoms): 559 to 1,070 s each on 16 vCPUs (AMD EPYC, Intel Xeon)."]}